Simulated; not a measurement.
{"material": "amorphous W₆₈Si₃₂", "nominal_atomic_percent": {"Si": 32.0, "W": 68.0}, "how_its_cells_were_made": "The learned potential PET-MAD-S 1.6 cooled 6 melts of about 100 atoms (starting temperature 2900 to 3300 K) at 31 to 36 K/ps, with its pressure corrected to DFT's, to 45% of their starting temperature, and then to 300 K in a few ps. VASP, in r²SCAN at one k-point, without spin, then relaxed each glass's atoms and volume at 0 K. So fast a quench leaves more disorder than a real glass has, and the composition may really crystallise or unmix.", "cells": 6, "density": {"method": "The volume that VASP's r²SCAN gave after the learned potential's quench.", "known_error": "Against 31 measured amorphous metals it was 3% high on average, and its root-mean-square error in a change was 9%.", "g_per_cm3": 14.7}, "resistivity": {"method": "Calculated by the Kubo–Greenwood formula, in r²SCAN without spin, by our plane-wave PAW DFT code, at 500 eV on a shifted 3×3×3 mesh. The formula's delta function is broadened to a half-width of 0.1 eV at 1/e of its height. The cells' conductivities are averaged over the axes and then over the cells. The structure is VASP's relaxed one, with no thermal motion, so the temperature enters only by the Fermi function. Spin–orbit coupling, localisation beyond the cell, and a real sample's impurities, voids and surfaces are left out.", "known_error": "It narrowly missed our bar on 93 measured amorphous metals with under 40% of Mn, Fe and Co. It was about 10% low on average, and the root-mean-square error of the logarithm was 26% (32% among films), against 53% for one constant. By a split made afterwards, the 71 that are based on transition metals give 21% against 28%, with 83% of clearly different pairs in the right order, where our bar is 85%. All ten that measure over 300 µΩ cm came out at 0.4 to 0.7 of that. Only one of the 93 held nitrogen, and none was a boride or phosphide of an early transition metal.", "numerical_tests": "In tests on other cells, a 4×4×4 mesh moved seven resistivities by −2 to +7%. In PBEsol, 200 atoms moved three glasses' by about 1%, and raised a better conductor's by 19%. Our own sum on VASP's matrix elements agreed within 3% in three cells, in r²SCAN and PBEsol.", "at_300_k_microohm_cm": 169.0, "its_standard_error_over_the_cells": 5.0, "by_cell_microohm_cm": {"1": 179.0, "2": 185.0, "3": 160.0, "4": 162.0, "5": 176.0, "6": 155.0}, "at_other_broadenings_microohm_cm": {"0.05 eV": 176.0, "0.2 eV": 166.0, "0.4 eV": 163.0}, "notes_on_the_results": {"cautions": ["Among the checked alloys that were calculated at 100 to 200 µΩ cm, one constant did as well as this method (22%), so a small difference from another such alloy may not be real."]}}, "thermal_conductivity": {"method": "The electrons' part is from the same Kubo–Greenwood sums, in r²SCAN without spin, by our plane-wave PAW DFT code. The vibrations' part is by the harmonic theory of Allen and Feldman, in r²SCAN without spin, by our plane-wave PAW DFT code. That relaxed the atoms of cells 1 and 2 again, and found the force constants by perturbation theory, at 500 eV and Γ with the levels smeared by 0.2 eV. They were interpolated to 4×4×4 wavevectors, and the theory's delta function was given a standard deviation of 0.51 meV. The structure is frozen at every temperature. Anharmonicity and the long free paths of sound waves are left out.", "known_error": "It failed our check on 17 totals from laboratories, with a root-mean-square error of the logarithm of 44%, against 42% for a guess from one resistivity for all. Without one paper's three Fe–Sn films, whose values are indirect, those are 27 and 39%. By a split made afterwards, the seven non-magnetic ones, all bulk glasses of Zr or Pd, give 9 and 15%, but are too few to judge by. The electrons' part has the resistivity's error. In five non-magnetic glasses the vibrations' part was 0.4 to 0.8 of what the measured total leaves after the Wiedemann–Franz law. Only room temperature was compared.", "total_at_300_k_w_per_m_k": 4.82, "electrons_part_at_300_k_w_per_m_k": 4.32, "their_lorenz_number_v2_per_k2": 2.43e-08, "vibrations_part_at_300_k_w_per_m_k": 0.5, "total_by_temperature_w_per_m_k": {"100 K": 1.87, "150 K": 2.64, "200 K": 3.38, "250 K": 4.11, "300 K": 4.82, "400 K": 6.23, "500 K": 7.65, "600 K": 9.07}}, "thermopower": {"method": "The same Kubo–Greenwood sums, in r²SCAN without spin, by our plane-wave PAW DFT code.", "known_error": "It isn't converged in the mesh or the broadening, and halving or doubling that flipped its sign in about a third of 270 alloys. In three papers' nine glasses, eight of them based on Ca or Ga, its sign was right, and its root-mean-square error was 4 µV/K, against 6 for guessing zero. It didn't follow their changes with composition.", "at_300_k_microvolt_per_k": -1.1, "its_standard_error_over_the_cells": 2.0, "at_other_broadenings_microvolt_per_k": {"0.05 eV": -0.2, "0.2 eV": -1.3}}, "density_of_states": {"method": "Our sums over the same levels, in r²SCAN without spin, by our plane-wave PAW DFT code, each broadened by exp(−x²/s²) with s = 0.15 eV, and counting both spins.", "known_error": "It wasn't checked against measurements. A measured Sommerfeld coefficient is larger than the bare one, by the electrons' coupling to vibrations and spins.", "at_the_fermi_level_per_ev_and_atom": 0.53, "bare_sommerfeld_coefficient_mj_per_k2_and_mole_of_atoms": 1.2, "by_depth_below_the_fermi_level_per_ev_and_atom": {"0.5 eV": 0.55, "1 eV": 0.62, "1.5 eV": 0.72, "2 eV": 0.8, "2.5 eV": 0.89, "3 eV": 0.93, "3.5 eV": 0.89, "4 eV": 0.79, "4.5 eV": 0.67, "5 eV": 0.56, "5.5 eV": 0.49, "6 eV": 0.41, "6.5 eV": 0.36, "7 eV": 0.31, "7.5 eV": 0.2, "8 eV": 0.01}}, "thermodynamics": {"method": "Our harmonic sums over the modes of cells 1 and 2, in r²SCAN without spin, by our plane-wave PAW DFT code, at constant volume and with no part for electrons or spins.", "known_error": "They weren't checked against measurements. They leave out anharmonicity, expansion, the glass transition and the configurational entropy.", "heat_capacity_j_per_g_k": {"100 K": 0.107, "150 K": 0.135, "200 K": 0.152, "250 K": 0.162, "300 K": 0.169, "400 K": 0.176, "500 K": 0.179, "600 K": 0.181}, "vibrational_entropy_at_300_k_j_per_k_and_mole_of_atoms": 31.7, "zero_point_energy_mev_per_atom": 37.7}, "run_times": ["r²SCAN ground state and Kubo–Greenwood sums in our DFT code, 6 runs (100 atoms): 158 to 175 s each on 16 vCPUs (AMD EPYC).", "r²SCAN relaxation, perturbation theory and Allen–Feldman sums in our DFT code, 2 runs (100 atoms): 575 to 599 s each on 16 vCPUs (AMD EPYC)."]}